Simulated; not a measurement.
{"formula": "BaCu2Ge3O9·H2O", "space_group": "Cmcm", "property": "relaxed structure and formation energy", "method": {"name": "r²SCAN", "program": "dft", "known_error": "On oxides and halides in our tests, it missed measured formation enthalpies by 0.07 eV per atom and volumes by 1% on average. Its competing phases and elements may have used any of our builds. Put on one zero, their energies agreed within 0.13 meV per atom in nine of ten, but about one magnetic run in fifty ended in another state."}, "notes": ["A learned potential took the relaxation's first steps, and DFT finished it. No distortion of lower symmetry was looked for, except any that an order of spins or orbitals brings, so the crystal may be unstable against one.", "The hull is built from a list of measured and predicted phases of these elements, in the same method. Most of those were relaxed by a learned potential and then loosely by DFT, which in a few left the potential's cell as it was.", "In our tests the cohesive energies of 22 transition metals missed by 0.4 eV per atom on average, and a compound carries its elements' errors in proportion.", "A label such as Ge1 counts that element's sites, in the structure's order.", "Our list of phases has no other structure of this formula, so none was compared.", "A non-collinear magnetic order, of which none was calculated, may be lower.", "r²SCAN can choose the wrong magnetic order, or give one to a crystal that really has none."], "caution": "Some of these results are doubtful; see the notes after them.", "values": {"formation_energy_eV_per_atom": -1.667, "energy_above_hull_meV_per_atom": 0, "cohesive_energy_eV_per_atom": 4.7, "band_gap_eV": 1.42, "gap_is_direct": false, "least_direct_gap_eV": 1.99, "density_g_per_cm3": 5.1, "volume_Å3_per_atom": 11.66, "magnetic_order": "ferromagnetic", "kind_of_order_is_decided_in_this_method": false, "net_moment_μB_per_formula_unit": 2.0, "dimensions_of_bonding": 3, "is_polar": false, "nearest_neighbours_Å": {"O–H": 0.99, "Ge–O": 1.75, "Cu–O": 1.92, "Ba–O": 2.8}, "neighbours": {"Ba": "9 O at 2.80 to 3.06 Å", "Cu": "6 O (2 at 1.92, 2 at 1.96 and 2 at 2.52 Å)", "Ge1": "6 O (2 at 1.84 and 4 at 1.95 Å) [GeO₆ octahedron]", "Ge2": "4 O (3 at 1.75 and 1 at 1.76 Å) [GeO₄ tetrahedron, angles 98 to 115°]", "O1": "2 Ge at 1.75 Å (162° apart) and 1 Ba at 3.06 Å", "O2": "2 H at 0.99 Å (111° apart) and 2 Ba at 2.97 Å (Ba–O–Ba 141°)", "O3": "1 Ge at 1.84 Å and 2 Cu at 1.92 Å", "O4": "1 Ge at 1.76 Å, 2 Cu at 1.96 Å and 1 Ba at 2.80 Å", "O5": "2 Ge at 1.75 and 1.95 Å (125° apart), 1 Cu at 2.52 Å and 1 Ba at 2.83 Å", "H": "1 O at 0.99 Å, facing 1 O at 1.88 Å (O–H···O 158°)"}, "shortest_distances_of_other_pairs_Å": {"Cu–Cu": 2.8, "Cu–Ge": 3.09, "Ge–Ge": 3.27, "Ba–Ge": 3.76, "Ba–Cu": 3.79}, "lowest_mixture_of_other_formulas": [{"formula": "BaGe4O9", "space_group": "P321", "share_of_atoms": 0.518, "formation_energy_eV_per_atom": -2.097, "structure_is_from": "the Materials Project"}, {"formula": "CuO", "space_group": "C2/c", "share_of_atoms": 0.222, "formation_energy_eV_per_atom": -0.771, "structure_is_from": "the Materials Project"}, {"formula": "BaGeO2(OH)2", "space_group": "Cc", "share_of_atoms": 0.148, "formation_energy_eV_per_atom": -1.97, "structure_is_by_analogy": true}, {"formula": "H2O", "space_group": "Cmc2_1", "share_of_atoms": 0.111, "formation_energy_eV_per_atom": -1.045, "structure_is_from": "the Materials Project"}], "energy_above_that_mixture_meV_per_atom": -1}, "structure": {"cell": {"a": 5.59, "b": 11.025, "c": 13.626}, "sites": [["Ba", "4c", 0, 0.1681, 0.25], ["Cu", "8d", 0.25, 0.25, 0], ["Ge", "4a", 0, 0, 0], ["Ge", "8f", 0, 0.4708, 0.1229], ["O", "4c", 0, 0.4458, 0.25], ["O", "4c", 0, 0.7588, 0.25], ["O", "8f", 0, 0.1523, 0.556], ["O", "8f", 0, 0.3187, 0.0845], ["O", "16h", 0.2418, 0.0531, 0.0934], ["H", "8f", 0, 0.1903, 0.6906]], "relaxed_in": "r²SCAN", "before_relaxation": {"source": "a calculated one from the Materials Project", "space_group": "Cmcm", "cell": {"a": 5.648, "b": 11.241, "c": 13.832}, "sites": [["Ba", "4c", 0, 0.1611, 0.25], ["Cu", "8d", 0.25, 0.25, 0], ["Ge", "4a", 0, 0, 0], ["Ge", "8f", 0, 0.4698, 0.1228], ["O", "4c", 0, 0.4589, 0.25], ["O", "4c", 0, 0.7538, 0.25], ["O", "8f", 0, 0.1536, 0.5549], ["O", "8f", 0, 0.3172, 0.0883], ["O", "16h", 0.2409, 0.0513, 0.0934], ["H", "8f", 0, 0.1956, 0.6907]]}}, "notes_on_the_results": {"notes": ["Through its 9 O, Ba shares edges with 4 Cu and 4 Ge, and corners with 2 Ba and 4 Ge. Through its 6 O, Cu shares edges with 2 Ba, 2 Cu and 2 Ge, and corners with 4 Ge. Through its 6 O, Ge1 shares edges with 2 Ba and 4 Cu, and corners with 4 Ge (Ge–O–Ge 125°). Through its 4 O, Ge2 shares an edge with 1 Ba, and corners with 2 Ba, 4 Cu and 3 Ge (Ge–O–Ge 125 to 162°).", "The formation energy is relative to bcc Ba, fcc Cu, diamond Ge, O₂ molecules and H₂ molecules.", "The relaxed crystal is itself among the listed phases, one from the Materials Project, and the Materials Project or the COD lists a sample in its space group.", "The magnetic order is undecided, since the lowest states are too close to rank with confidence.", "The band gap runs from the top of the valence bands at Γ in the majority spin to the bottom of the conduction bands at the zone-boundary point k = (0.5, 0.5, 0) in the other. The least direct gap within one spin lies at a point near k = (0.43, 0.08, 0). Here k is in the reciprocal axes of the conventional cell.", "Without a U, the gap in r²SCAN of a compound with moments on an open d shell can be several times too narrow."]}, "run_times": {"relaxation_and_ground_state": ["The learned potential PET-MAD, first guess at the structure, which DFT may not use (36 atoms): 23 s on 4 vCPUs (AMD EPYC).", "r²SCAN single point, 3 runs (36 atoms, 24 k-points): from 17 s (light settings) to 34 s (spin-polarised) on 4 vCPUs (AMD EPYC), summing to 79 s.", "r²SCAN single point, 18 runs (spin-polarised): from 11 s (36 atoms, 24 k-points, light settings) to 91 s (72 atoms, 72 k-points) on 16 vCPUs, summing to 8.1 min.", "r²SCAN relaxation, 2 runs (spin-polarised): 24 s (36 atoms, 24 k-points, 6 steps) and 48 s (72 atoms, 12 k-points, 5 steps) on 16 vCPUs (AMD EPYC).", "r²SCAN single point with band energies, 3 runs (36 atoms, 144 k-points, spin-polarised): from 37 s (bands at 14 k-points) to 53 s (bands at 54 k-points) on 16 vCPUs (AMD EPYC), summing to 2.3 min.", "Together these used 3.2 vCPU-hours."]}}